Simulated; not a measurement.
{"material": "In(101) on TiC(001) (rock salt structure)", "family": "metal films on conducting carbides and nitrides", "design": {"metal": "In(101)", "substrate": "TiC(001)"}, "interface": "In(101) on TiC(001) (rock salt structure)", "metal_structure": "body-centred tetragonal", "model": "A clean film on a clean face, at 0 K. It is strained to a common cell with at least six of its atoms to a layer, and never to a smaller one or a multiple of that, even where the two lattices match, so it usually meets the face at many different sites. The work of adhesion is the work to part them, or twice the metal's surface energy if that is less. The contact angle follows from it by the Young–Dupré equation.", "method": "r²SCAN+rVV10 with PAW at 450 eV, in the DFT code. The learned potential PET-MAD searched for the face's reconstruction and the film's placing, and DFT relaxed the lowest that it found, with the ceramic's lower half held and the film's outer layers rigid. There is no dipole correction. Each material's crystal and surface energy, and an insulator's band edges, were calculated once beforehand, and aren't among this design's timed runs.", "check_against_measurements": {"summary": "The work of adhesion was compared with published wetting, mostly read at second hand (Samsonov 1980, Xiao 1996, Nicholas 1998, Frage 2002, and others). Nearly all is of liquid drops, whose works were divided by 0.78, the median ratio of the liquids' measured tensions to the calculated surface energies. Only six pairs on these crystals were scored, too few for a verdict. Changes between Ag, Cu, Co and Ni on TiN were 0.89 J/m² off, against 1.68 for predicting none. The one change of substrate was 2.7 J/m² off, against a single doubtful angle for Co on ZrN, so the least change is supported only for a change of metal. On TiN and TiC, Ag, Cu, Co and Sn came out 0.5 to 1.2 J/m² too high. Pairs that reacted in the laboratory or were disputed were left out, though some are allowed here, such as Co on TiC. The angle was not scored, and the height is unchecked. Those six are all on the rock salt structure. Two that were found later, Cu on Mo₂C and Ag on Ti₂SnC, were missed by 0.1 and 0.2 J/m². The second was calculated to wet fully, so its value is just twice silver's surface energy. The other structures are unchecked, as are films of Sb, Bi and compounds.", "properties": {"work of adhesion": {"bar": "missed, with an error in a change of 1.30 J/m² where at most 0.45 was allowed, on 4 independent changes where 8 were needed", "least_change_taken_as_resolved": "1.5 J/m²"}}}, "caution": "Some of these results are doubtful; see the notes after them.", "work_of_adhesion_J_per_m2": 1.03, "work_to_part_J_per_m2": 1.75, "work_to_part_before_sides_relax_J_per_m2": 1.91, "work_to_part_by_PET_MAD_J_per_m2": 1.41, "given_back_as_sides_relax_J_per_m2": {"film": 0.15, "ceramic": 0.01}, "contact_angle_degrees": 0, "metal_surface_energy_J_per_m2": 0.52, "ceramic_surface_energy_mean_of_both_faces_J_per_m2": 2.1, "first_layer_above_highest_ceramic_atom_angstrom": 2.34, "first_layer_to_nearest_ceramic_atom": {"In–C": {"least_angstrom": 2.33, "mean_angstrom": 2.35, "film_atoms": 10, "film_atoms_near_the_least": 10, "near_means_within_angstrom": 0.35}, "In–Ti": {"least_angstrom": 3.24, "mean_angstrom": 3.26, "film_atoms": 10, "film_atoms_near_the_least": 10, "near_means_within_angstrom": 0.35}}, "in_the_top_angstrom_of_a_cell_of_the_bare_face": "1 C and 1 Ti", "area_angstrom2": 93.3, "film_principal_strains": [0.0384, -0.0536], "angle_as_laid_between_film_shortest_in_plane_bond_and_face_shortest_repeat_degrees": 36.9, "k_mesh": [4, 2, 1], "registry": "Every atom of the first layer ends atop one C of the ceramic, within 0.01 Å sideways.", "structure_relaxed_by_PET_MAD": {"cell_angstrom": [[3.055, 6.111, 0.0], [-12.221, 6.111, 0.0], [0.0, 0.0, 28.397]], "elements": ["C", "C", "C", "C", "C", "C", "C", "C", "C", "C", "Ti", "Ti", "Ti", "Ti", "Ti", "Ti", "Ti", "Ti", "Ti", "Ti", "C", "C", "C", "C", "C", "C", "C", "C", "C", "C", "Ti", "Ti", "Ti", "Ti", "Ti", "Ti", "Ti", "Ti", "Ti", "Ti", "C", "C", "C", "C", "C", "C", "C", "C", "C", "C", "Ti", "Ti", "Ti", "Ti", "Ti", "Ti", "Ti", "Ti", "Ti", "Ti", "C", "C", "C", "C", "C", "C", "C", "C", "C", "C", "Ti", "Ti", "Ti", "Ti", "Ti", "Ti", "Ti", "Ti", "Ti", "Ti", "In", "In", "In", "In", "In", "In", "In", "In", "In", "In", "In", "In", "In", "In", "In", "In", "In", "In", "In", "In", "In", "In", "In", "In", "In", "In", "In", "In", "In", "In", "In", "In", "In", "In", "In", "In", "In", "In", "In", "In"], "positions_angstrom": [[-7.638, 7.637, 5.5], [-7.638, 10.692, 5.5], [-4.583, 4.582, 5.5], [-4.583, 7.637, 5.5], [-7.638, 4.582, 5.5], [-1.527, 4.582, 5.5], [-1.527, 7.637, 5.5], [-10.693, 7.637, 5.5], [1.528, 4.582, 5.5], [-1.527, 1.527, 5.5], [-9.166, 6.11, 5.599], [-9.166, 9.166, 5.599], [-3.055, 9.166, 5.599], [-6.11, 6.11, 5.599], [-6.11, 9.166, 5.599], [-3.055, 3.055, 5.599], [-3.055, 6.11, 5.599], [-9.166, 12.221, 5.599], [0.0, 3.055, 5.599], [0.0, 6.11, 5.599], [-9.166, 6.111, 7.687], [-9.166, 9.166, 7.687], [-6.111, 3.055, 7.687], [-6.111, 6.111, 7.687], [-6.111, 9.166, 7.687], [-3.055, 3.055, 7.687], [-3.055, 6.111, 7.687], [0.0, 0.0, 7.687], [-0.0, 3.055, 7.687], [-0.0, 6.111, 7.687], [-7.638, 7.638, 7.687], [-7.638, 10.694, 7.687], [-4.583, 4.583, 7.687], [-4.583, 7.638, 7.687], [-7.638, 4.583, 7.687], [-1.528, 4.583, 7.687], [-1.528, 7.638, 7.687], [-10.694, 7.638, 7.687], [1.528, 4.583, 7.687], [-1.528, 1.528, 7.687], [-7.638, 7.637, 9.866], [-7.638, 10.692, 9.867], [-4.582, 4.582, 9.865], [-4.582, 7.637, 9.866], [-7.637, 4.582, 9.866], [-1.526, 4.582, 9.866], [-1.526, 7.636, 9.866], [-10.693, 7.636, 9.867], [1.528, 4.582, 9.867], [-1.526, 1.525, 9.867], [-9.165, 6.113, 9.834], [-9.165, 9.168, 9.834], [-6.11, 3.058, 9.833], [-6.11, 6.113, 9.832], [-6.11, 9.169, 9.834], [-3.054, 3.057, 9.834], [-3.054, 6.113, 9.833], [0.001, 0.001, 9.833], [0.001, 3.056, 9.834], [0.001, 6.112, 9.833], [-9.165, 6.114, 12.028], [-9.167, 9.168, 12.019], [-6.11, 3.059, 12.016], [-6.11, 6.115, 12.025], [-6.111, 9.17, 12.018], [-3.055, 3.058, 12.015], [-3.056, 6.114, 12.026], [-0.0, 0.001, 12.032], [0.001, 3.056, 12.021], [-0.0, 6.112, 12.03], [-7.637, 7.642, 11.938], [-7.636, 10.696, 11.939], [-4.581, 4.587, 11.936], [-4.581, 7.643, 11.936], [-7.636, 4.587, 11.938], [-1.524, 4.586, 11.937], [-1.526, 7.641, 11.938], [-10.692, 7.641, 11.939], [1.53, 4.584, 11.939], [-1.524, 1.529, 11.938], [-3.059, 9.157, 14.345], [-3.054, 12.219, 14.373], [-6.107, 12.224, 14.384], [-6.118, 9.166, 14.353], [-6.112, 15.269, 14.357], [-9.161, 12.212, 14.387], [-9.163, 15.27, 14.361], [-12.221, 12.218, 14.379], [-12.219, 15.281, 14.341], [-15.277, 12.217, 14.375], [-4.585, 6.28, 17.289], [-3.083, 9.314, 17.36], [-6.115, 9.282, 17.399], [-4.577, 12.347, 17.334], [-7.635, 12.288, 17.374], [-9.173, 9.223, 17.432], [-10.711, 12.212, 17.31], [-9.211, 15.241, 17.422], [-12.302, 15.181, 17.361], [-10.728, 18.212, 17.282], [-2.275, 8.574, 20.197], [-0.747, 11.629, 20.197], [-4.108, 11.018, 20.197], [-5.636, 7.962, 20.197], [-5.941, 13.462, 20.197], [-7.469, 10.407, 20.197], [-9.302, 12.851, 20.197], [-10.83, 9.796, 20.197], [-11.135, 15.295, 20.197], [-12.663, 12.24, 20.197], [-4.165, 9.066, 22.897], [-2.637, 12.121, 22.897], [-5.998, 11.51, 22.897], [-7.526, 8.455, 22.897], [-7.831, 13.954, 22.897], [-9.359, 10.899, 22.897], [-11.192, 13.343, 22.897], [-9.664, 16.399, 22.897], [-13.025, 15.788, 22.897], [-14.553, 12.732, 22.897]]}, "structure_relaxed_by_DFT": {"cell_angstrom": [[3.055, 6.111, 0.0], [-12.221, 6.111, 0.0], [0.0, 0.0, 28.397]], "elements": ["C", "C", "C", "C", "C", "C", "C", "C", "C", "C", "Ti", "Ti", "Ti", "Ti", "Ti", "Ti", "Ti", "Ti", "Ti", "Ti", "C", "C", "C", "C", "C", "C", "C", "C", "C", "C", "Ti", "Ti", "Ti", "Ti", "Ti", "Ti", "Ti", "Ti", "Ti", "Ti", "C", "C", "C", "C", "C", "C", "C", "C", "C", "C", "Ti", "Ti", "Ti", "Ti", "Ti", "Ti", "Ti", "Ti", "Ti", "Ti", "C", "C", "C", "C", "C", "C", "C", "C", "C", "C", "Ti", "Ti", "Ti", "Ti", "Ti", "Ti", "Ti", "Ti", "Ti", "Ti", "In", "In", "In", "In", "In", "In", "In", "In", "In", "In", "In", "In", "In", "In", "In", "In", "In", "In", "In", "In", "In", "In", "In", "In", "In", "In", "In", "In", "In", "In", "In", "In", "In", "In", "In", "In", "In", "In", "In", "In"], "positions_angstrom": [[-7.638, 7.637, 5.5], [-7.638, 10.692, 5.5], [-4.583, 4.582, 5.5], [-4.583, 7.637, 5.5], [-7.638, 4.582, 5.5], [-1.527, 4.582, 5.5], [-1.527, 7.637, 5.5], [-10.693, 7.637, 5.5], [1.528, 4.582, 5.5], [-1.527, 1.527, 5.5], [-9.166, 6.11, 5.599], [-9.166, 9.166, 5.599], [-3.055, 9.166, 5.599], [-6.11, 6.11, 5.599], [-6.11, 9.166, 5.599], [-3.055, 3.055, 5.599], [-3.055, 6.11, 5.599], [-9.166, 12.221, 5.599], [0.0, 3.055, 5.599], [0.0, 6.11, 5.599], [-9.166, 6.111, 7.687], [-9.166, 9.166, 7.687], [-6.111, 3.055, 7.687], [-6.111, 6.111, 7.687], [-6.111, 9.166, 7.687], [-3.055, 3.055, 7.687], [-3.055, 6.111, 7.687], [0.0, 0.0, 7.687], [0.0, 3.055, 7.687], [0.0, 6.111, 7.687], [-7.638, 7.638, 7.687], [-7.638, 10.694, 7.687], [-4.583, 4.583, 7.687], [-4.583, 7.638, 7.687], [-7.638, 4.583, 7.687], [-1.528, 4.583, 7.687], [-1.528, 7.638, 7.687], [-10.694, 7.638, 7.687], [1.528, 4.583, 7.687], [-1.528, 1.528, 7.687], [-7.638, 7.639, 9.851], [-7.638, 10.695, 9.852], [-4.583, 4.584, 9.85], [-4.582, 7.639, 9.85], [-7.639, 4.584, 9.85], [-1.527, 4.584, 9.851], [-1.527, 7.638, 9.852], [-10.694, 7.638, 9.852], [1.528, 4.584, 9.852], [-1.528, 1.527, 9.852], [-9.167, 6.112, 9.815], [-9.166, 9.167, 9.816], [-6.11, 3.056, 9.816], [-6.111, 6.112, 9.814], [-6.111, 9.167, 9.815], [-3.055, 3.055, 9.816], [-3.055, 6.111, 9.814], [0.0, 0.0, 9.816], [0.0, 3.055, 9.816], [0.001, 6.11, 9.815], [-9.164, 6.113, 12.017], [-9.166, 9.168, 12.009], [-6.11, 3.058, 12.006], [-6.111, 6.113, 12.011], [-6.111, 9.169, 12.008], [-3.053, 3.056, 12.005], [-3.058, 6.112, 12.014], [0.001, 0.001, 12.021], [0.002, 3.055, 12.007], [-0.002, 6.11, 12.02], [-7.638, 7.64, 11.913], [-7.637, 10.696, 11.915], [-4.584, 4.586, 11.913], [-4.583, 7.639, 11.912], [-7.639, 4.587, 11.912], [-1.527, 4.583, 11.914], [-1.528, 7.637, 11.914], [-10.693, 7.638, 11.915], [1.53, 4.583, 11.915], [-1.527, 1.527, 11.915], [-3.053, 9.163, 14.336], [-3.054, 12.22, 14.379], [-6.101, 12.22, 14.392], [-6.113, 9.168, 14.347], [-6.115, 15.274, 14.355], [-9.153, 12.214, 14.397], [-9.163, 15.271, 14.349], [-12.215, 12.22, 14.387], [-12.212, 15.282, 14.335], [-15.282, 12.223, 14.38], [-4.539, 6.254, 17.346], [-3.044, 9.321, 17.37], [-6.082, 9.228, 17.408], [-4.554, 12.32, 17.387], [-7.616, 12.264, 17.449], [-9.141, 9.184, 17.449], [-10.682, 12.182, 17.402], [-9.175, 15.213, 17.438], [-12.266, 15.114, 17.378], [-10.688, 18.125, 17.327], [-2.29, 8.581, 20.244], [-0.763, 11.636, 20.244], [-4.124, 11.025, 20.244], [-5.651, 7.97, 20.244], [-5.957, 13.469, 20.244], [-7.484, 10.414, 20.244], [-9.318, 12.858, 20.244], [-10.845, 9.803, 20.244], [-11.151, 15.302, 20.244], [-12.678, 12.247, 20.244], [-4.18, 9.073, 22.943], [-2.652, 12.128, 22.943], [-6.013, 11.517, 22.943], [-7.541, 8.462, 22.943], [-7.846, 13.961, 22.943], [-9.374, 10.906, 22.943], [-11.207, 13.35, 22.943], [-9.68, 16.406, 22.943], [-13.04, 15.795, 22.943], [-14.568, 12.739, 22.943]]}, "work_of_adhesion_is_capped": "The calculated work to part is larger than the metal's own work of cohesion, so the work of adhesion is the latter. The work to part is the interface's, and a margin of under about 0.1 J/m² doesn't settle which would break first.", "notes_on_the_results": {"warnings": ["The first layer's atoms have moved sideways against one another by 1.2 Å in rms, so that layer has turned or rearranged under the rest of the film, and the results are for that structure. In PET-MAD this placing takes 1.41 J/m² to part, against a median of 1.40 for all 16."]}, "run_times": ["search of a film's placings with PET-MAD (120 atoms): 138 s on 16 vCPUs (AMD EPYC).", "r²SCAN+rVV10 relaxation of a slab, 5 runs (40 to 120 atoms): 77 to 514 s each on 16 vCPUs (AMD EPYC, Intel Xeon)."]}